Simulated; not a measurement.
{"material": "Al(111) on MgB₂(10−11) (aluminium diboride structure)", "family": "metal films on borides", "design": {"metal": "Al(111)", "substrate": "MgB2(10-11)"}, "interface": "Al(111) on MgB₂(10−11) (aluminium diboride structure)", "metal_structure": "fcc", "model": "A clean film on a clean face, at 0 K. It is strained to a common cell with at least six of its atoms to a layer, and never to a smaller one or a multiple of that, even where the two lattices match, so it usually meets the face at many different sites. The work of adhesion is the work to part them, or twice the metal's surface energy if that is less. The contact angle follows from it by the Young–Dupré equation.", "method": "r²SCAN+rVV10 with PAW at 450 eV, in the DFT code. The learned potential PET-MAD searched for the face's reconstruction and the film's placing, and DFT relaxed the lowest that it found, with the ceramic's lower half held and the film's outer layers rigid. There is no dipole correction. Each material's crystal and surface energy, and an insulator's band edges, were calculated once beforehand, and aren't among this design's timed runs.", "check_against_measurements": {"summary": "The work of adhesion was compared with published wetting, mostly read at second hand (Samsonov 1973, Passerone 2006 and 2007, and others). Nearly all is of liquid drops, whose works were divided by 0.78, the median ratio of the liquids' measured tensions to the calculated surface energies. On 18 pairs, changes were 1.21 J/m² off, against 1.36 for predicting none. All 18 were calculated to wet fully, though 13 were measured at over 90°, perhaps on oxidised faces. Each value is then twice the metal's surface energy, whatever the substrate. With one disputed pair, Cu on TiB₂, the method is no better than predicting no change. The height is unchecked. Those pairs are all on TiB₂, ZrB₂ and HfB₂, so the other borides are unchecked, as are films of Sb, Bi and compounds.", "properties": {"work of adhesion": {"bar": "missed, with an error in a change of 1.21 J/m² where at most 0.45 was allowed, and 55% of signs right where 80% were needed", "least_change_taken_as_resolved": "1.3 J/m²"}}}, "work_of_adhesion_J_per_m2": 2.06, "work_to_part_J_per_m2": 2.09, "work_to_part_before_sides_relax_J_per_m2": 2.85, "work_to_part_by_PET_MAD_J_per_m2": 1.85, "given_back_as_sides_relax_J_per_m2": {"film": 0.23, "ceramic": 0.52}, "contact_angle_degrees": 0, "metal_surface_energy_J_per_m2": 1.03, "ceramic_surface_energy_mean_of_both_faces_J_per_m2": 2.13, "first_layer_above_highest_ceramic_atom_angstrom": 1.86, "first_layer_to_nearest_ceramic_atom": {"Al–B": {"least_angstrom": 2.19, "mean_angstrom": 2.48, "film_atoms": 10, "film_atoms_near_the_least": 8, "near_means_within_angstrom": 0.35}, "Al–Mg": {"least_angstrom": 2.78, "mean_angstrom": 2.89, "film_atoms": 10, "film_atoms_near_the_least": 10, "near_means_within_angstrom": 0.35}}, "in_the_top_angstrom_of_a_cell_of_the_bare_face": "2 B and 1 Mg", "area_angstrom2": 67.4, "film_principal_strains": [0.0294, -0.0494], "angle_as_laid_between_film_shortest_in_plane_bond_and_face_shortest_repeat_degrees": 17.7, "k_mesh": [6, 2, 1], "crystals": ["MgB₂ is indexed in P6/mmm, with a = 3.067 Å, c = 3.504 Å, as DFT relaxed it. It started from the Crystallography Open Database's entry 1000026, which PET-MAD relaxed first."], "structure_relaxed_by_PET_MAD": {"cell_angstrom": [[-3.646, 2.896, 0.0], [-8.698, -11.585, 0.0], [0.0, 0.0, 26.932]], "elements": ["B", "B", "B", "B", "B", "Mg", "Mg", "Mg", "Mg", "Mg", "B", "B", "B", "B", "B", "B", "B", "B", "B", "B", "Mg", "Mg", "Mg", "Mg", "Mg", "B", "B", "B", "B", "B", "B", "B", "B", "B", "B", "Mg", "Mg", "Mg", "Mg", "Mg", "B", "B", "B", "B", "B", "B", "B", "B", "B", "B", "Mg", "Mg", "Mg", "Mg", "Mg", "B", "B", "B", "B", "B", "Al", "Al", "Al", "Al", "Al", "Al", "Al", "Al", "Al", "Al", "Al", "Al", "Al", "Al", "Al", "Al", "Al", "Al", "Al", "Al", "Al", "Al", "Al", "Al", "Al", "Al", "Al", "Al", "Al", "Al", "Al", "Al", "Al", "Al", "Al", "Al", "Al", "Al", "Al", "Al"], "positions_angstrom": [[-6.77, -9.011, 5.5], [-5.759, -6.115, 5.5], [-4.749, -3.219, 5.5], [-11.426, -9.011, 5.5], [-3.739, -0.322, 5.5], [-8.156, -6.903, 5.688], [-7.146, -4.006, 5.688], [-6.136, -1.11, 5.688], [-9.166, -9.799, 5.688], [-1.479, -1.11, 5.688], [-10.509, -7.706, 5.85], [-5.853, -7.706, 5.85], [-4.842, -4.81, 5.85], [-2.822, 0.983, 5.85], [-3.832, -1.913, 5.85], [-9.54, -8.044, 7.472], [-8.53, -5.148, 7.472], [-3.873, -5.148, 7.472], [-1.852, 0.645, 7.472], [-2.863, -2.251, 7.472], [-7.269, -8.835, 7.854], [-6.258, -5.939, 7.854], [-5.248, -3.043, 7.854], [-11.925, -8.835, 7.854], [-4.238, -0.146, 7.854], [-8.611, -6.743, 8.158], [-7.6, -3.846, 8.158], [-2.944, -3.846, 8.158], [-9.621, -9.639, 8.158], [-1.933, -0.95, 8.158], [-7.583, -7.103, 9.597], [-6.571, -4.208, 9.591], [-5.567, -1.31, 9.584], [-8.618, -9.988, 9.588], [-4.569, 1.597, 9.572], [-9.938, -7.901, 9.928], [-8.908, -5.021, 9.926], [-4.251, -5.016, 9.938], [-2.261, 0.799, 9.913], [-3.25, -2.121, 9.911], [-7.612, -8.727, 10.296], [-6.566, -5.837, 10.298], [-5.563, -2.937, 10.299], [-12.282, -8.705, 10.274], [-4.56, -0.034, 10.261], [-10.251, -6.191, 11.751], [-5.562, -6.188, 11.772], [-4.562, -3.285, 11.763], [-11.326, -9.054, 11.741], [-3.578, -0.368, 11.71], [-7.928, -7.009, 11.994], [-6.896, -4.102, 11.955], [-5.858, -1.152, 11.997], [-8.999, -9.865, 11.983], [-1.31, -1.158, 11.941], [-10.363, -7.799, 12.476], [-9.308, -4.903, 12.382], [-4.685, -4.855, 12.539], [-2.728, 0.952, 12.402], [-3.623, -1.972, 12.326], [-9.575, -1.261, 14.588], [-6.958, -1.686, 14.502], [-11.319, -3.408, 14.728], [-8.693, -3.775, 14.174], [-12.89, -5.632, 14.48], [-10.321, -6.09, 14.048], [-14.44, -8.329, 14.446], [-11.831, -8.845, 14.015], [-16.56, -10.572, 14.443], [-13.844, -10.969, 14.522], [-7.11, -3.104, 16.845], [-8.039, -0.515, 16.784], [-8.877, -5.368, 16.827], [-9.776, -2.807, 16.85], [-10.585, -7.728, 16.721], [-11.532, -5.151, 16.836], [-12.275, -10.055, 16.718], [-13.238, -7.46, 16.751], [-14.038, -12.403, 16.858], [-14.995, -9.794, 16.748], [-8.333, -2.107, 19.129], [-5.64, -2.397, 19.129], [-10.073, -4.424, 19.129], [-7.38, -4.714, 19.129], [-11.813, -6.741, 19.129], [-9.12, -7.031, 19.129], [-13.552, -9.058, 19.129], [-10.859, -9.348, 19.129], [-15.292, -11.375, 19.129], [-12.599, -11.665, 19.129], [-9.549, -1.142, 21.432], [-6.856, -1.431, 21.432], [-11.288, -3.459, 21.432], [-8.595, -3.748, 21.432], [-13.028, -5.776, 21.432], [-10.335, -6.065, 21.432], [-14.768, -8.093, 21.432], [-12.075, -8.382, 21.432], [-16.507, -10.41, 21.432], [-13.814, -10.7, 21.432]]}, "structure_relaxed_by_DFT": {"cell_angstrom": [[-3.646, 2.896, 0.0], [-8.698, -11.585, 0.0], [0.0, 0.0, 26.932]], "elements": ["B", "B", "B", "B", "B", "Mg", "Mg", "Mg", "Mg", "Mg", "B", "B", "B", "B", "B", "B", "B", "B", "B", "B", "Mg", "Mg", "Mg", "Mg", "Mg", "B", "B", "B", "B", "B", "B", "B", "B", "B", "B", "Mg", "Mg", "Mg", "Mg", "Mg", "B", "B", "B", "B", "B", "B", "B", "B", "B", "B", "Mg", "Mg", "Mg", "Mg", "Mg", "B", "B", "B", "B", "B", "Al", "Al", "Al", "Al", "Al", "Al", "Al", "Al", "Al", "Al", "Al", "Al", "Al", "Al", "Al", "Al", "Al", "Al", "Al", "Al", "Al", "Al", "Al", "Al", "Al", "Al", "Al", "Al", "Al", "Al", "Al", "Al", "Al", "Al", "Al", "Al", "Al", "Al", "Al", "Al"], "positions_angstrom": [[-6.77, -9.011, 5.5], [-5.759, -6.115, 5.5], [-4.749, -3.219, 5.5], [-11.426, -9.011, 5.5], [-3.739, -0.322, 5.5], [-8.156, -6.903, 5.688], [-7.146, -4.006, 5.688], [-6.136, -1.11, 5.688], [-9.166, -9.799, 5.688], [-1.479, -1.11, 5.688], [-10.509, -7.706, 5.85], [-5.853, -7.706, 5.85], [-4.842, -4.81, 5.85], [-2.822, 0.983, 5.85], [-3.832, -1.913, 5.85], [-9.54, -8.044, 7.472], [-8.53, -5.148, 7.472], [-3.873, -5.148, 7.472], [-1.852, 0.645, 7.472], [-2.863, -2.251, 7.472], [-7.269, -8.835, 7.854], [-6.258, -5.939, 7.854], [-5.248, -3.043, 7.854], [-11.925, -8.835, 7.854], [-4.238, -0.146, 7.854], [-8.611, -6.743, 8.158], [-7.6, -3.846, 8.158], [-2.944, -3.846, 8.158], [-9.621, -9.639, 8.158], [-1.933, -0.95, 8.158], [-7.575, -7.108, 9.62], [-6.571, -4.208, 9.621], [-5.557, -1.31, 9.607], [-8.604, -9.992, 9.608], [-4.559, 1.598, 9.602], [-9.935, -7.905, 9.942], [-8.903, -5.019, 9.934], [-4.252, -5.016, 9.952], [-2.257, 0.796, 9.927], [-3.248, -2.118, 9.922], [-7.615, -8.724, 10.297], [-6.583, -5.829, 10.307], [-5.576, -2.924, 10.307], [-12.286, -8.7, 10.281], [-4.576, -0.023, 10.277], [-10.23, -6.194, 11.753], [-5.548, -6.19, 11.786], [-4.549, -3.28, 11.782], [-11.303, -9.05, 11.756], [-3.57, -0.361, 11.752], [-7.917, -7.022, 12.01], [-6.868, -4.102, 11.979], [-5.856, -1.153, 12.016], [-8.973, -9.874, 11.998], [-1.292, -1.155, 11.968], [-10.303, -7.804, 12.462], [-9.278, -4.911, 12.381], [-4.643, -4.865, 12.535], [-2.689, 0.956, 12.416], [-3.6, -1.973, 12.331], [-9.553, -1.239, 14.612], [-6.951, -1.688, 14.51], [-11.298, -3.386, 14.715], [-8.689, -3.761, 14.151], [-12.85, -5.651, 14.472], [-10.277, -6.094, 14.036], [-14.378, -8.295, 14.449], [-11.786, -8.829, 14.012], [-16.544, -10.561, 14.462], [-13.845, -10.951, 14.536], [-7.135, -3.114, 16.844], [-8.047, -0.507, 16.83], [-8.904, -5.378, 16.811], [-9.794, -2.808, 16.886], [-10.587, -7.725, 16.742], [-11.544, -5.151, 16.857], [-12.277, -10.041, 16.771], [-13.234, -7.454, 16.791], [-14.049, -12.4, 16.862], [-14.997, -9.789, 16.766], [-8.345, -2.114, 19.128], [-5.652, -2.403, 19.128], [-10.084, -4.431, 19.128], [-7.391, -4.72, 19.128], [-11.824, -6.748, 19.128], [-9.131, -7.037, 19.128], [-13.564, -9.065, 19.128], [-10.871, -9.354, 19.128], [-15.303, -11.382, 19.128], [-12.61, -11.672, 19.128], [-9.56, -1.148, 21.431], [-6.867, -1.438, 21.431], [-11.3, -3.465, 21.431], [-8.607, -3.755, 21.431], [-13.039, -5.782, 21.431], [-10.346, -6.072, 21.431], [-14.779, -8.099, 21.431], [-12.086, -8.389, 21.431], [-16.519, -10.416, 21.431], [-13.826, -10.706, 21.431]]}, "work_of_adhesion_is_capped": "The calculated work to part is larger than the metal's own work of cohesion, so the work of adhesion is the latter. The work to part is the interface's, and a margin of under about 0.1 J/m² doesn't settle which would break first.", "notes_on_the_results": {"warnings": ["The ceramic's top, from which the height is taken, is at its highest B, and 0.27 Å above the bare face's. Of the atoms in its outer 1 Å, 4 of 10 B have risen by 0.12 to 0.27 Å, 5 of 10 B have sunk by 0.13 to 0.17 Å and 2 of 5 Mg have sunk by 0.12 to 0.13 Å. The rest have kept their heights within 0.1 Å."]}, "run_times": ["search of a film's placings with PET-MAD (100 atoms): 78 s on 16 vCPUs (AMD EPYC).", "r²SCAN+rVV10 relaxation of a slab, 5 runs (40 to 100 atoms): 49 to 419 s each on 16 vCPUs (AMD EPYC, Intel Xeon)."]}